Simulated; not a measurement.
{"formula": "Sm2NiMnO6", "space_group": "P2_1/c", "property": "band gap and magnetic moments under pressure", "method": {"name": "r²SCAN+U (U = 2.4 eV on Ni and 1.7 eV on Mn), from cells of slightly less and more volume with the shape and atoms relaxed, at 0 K", "program": "our DFT code", "known_error": "In our tests of r²SCAN on nine mostly stiff crystals without moments, the gap's dE/d ln V was on average 1.0 eV from the measured one and its dE/dP 7 meV per GPa, though a soft crystal's error per GPa can be many times that, and those tests say nothing of a magnet's slopes; none of those tests used our PAW files with 4f in the core."}, "notes": ["With 4f held in the core, the band edges are those of the other electrons, and the real crystal may have a 4f level between them.", "The remaining notes are on the crystal's structure and ground state.", "Sm is calculated as trivalent, with its 4f electrons held in the core, so their moment and levels are left out. Its PAW file is pslibrary's, regenerated with an added f projector that was set by agreement with VASP.", "Sm's empty 4f level may really lie below the conduction band, and narrow the gap.", "In our tests on oxides, the gap in r²SCAN with a U missed measured ones by 0.5 eV on average, and was about as often too wide as too narrow.", "r²SCAN+U can choose the wrong magnetic order, or give one to a crystal that really has none."], "caution": "Some of these results are doubtful; see the notes after them.", "values": {"gap_slope_with_pressure_meV_per_GPa": 9.4, "gap_slope_with_log_volume_eV": -1.74, "least_direct_gap_slope_with_log_volume_eV": null, "log_moment_slope_with_log_volume": 0.24, "hydrostatic_bulk_modulus_GPa": 185}, "structure": {"cell": {"a": 5.33, "b": 5.533, "c": 9.277, "beta": 124.92}, "sites": [["Sm", "4e", 0.2351, 0.0594, 0.7494], ["Ni", "2a", 0, 0, 0], ["Mn", "2d", 0.5, 0, 0.5], ["O", "4e", 0.1666, 0.1953, 0.4547], ["O", "4e", 0.259, 0.7141, 0.4519], ["O", "4e", 0.3474, 0.0236, 0.2584]], "relaxed_in": "r²SCAN+U (U = 2.4 eV on Ni and 1.7 eV on Mn)", "starting_structure": "a calculated one from the Materials Project"}, "ground_state": {"method": "r²SCAN+U", "program": "our DFT code", "energy_above_hull_meV_per_atom": 0, "band_gap_eV": 2.02, "magnetic_order_without_4f_moments": "ferromagnetic"}, "notes_on_the_results": {"notes": ["With 2% less and more volume (steps of 0.02 in ln V), and the shape and atoms relaxed, in the same magnetic order, the pressure changes by +3.85 and −3.54 GPa, which is a bulk modulus of 185 GPa. Each 1% of volume changes a by 0.27%, b by 0.43% and c by 0.28%, and the angles too.", "The r²SCAN+U gap changes by +33 meV when squeezed and by −37 meV when stretched, so dE/d ln V is −1.74 eV and dE/dP is 9.4 meV per GPa.", "The least direct gap changes by +62 meV when squeezed and by −77 meV when stretched. Those make no single slope. The squeezed side alone gives a dE/d ln V of −3.08 eV and the stretched side −3.83, and neither counts as a result.", "The integral of the spin density's size, which is 0.54 μB per atom, changes by −0.45% when squeezed and by +0.50% when stretched, so d ln m/d ln V is 0.24. The net moment doesn't change."]}, "run_times": {"this_property": ["Our DFT code, r²SCAN+U relaxation in a fixed cell, 9 runs (20 atoms, 200 k-points, spin-polarised): from 29 s (1 step) to 58 s (4 steps) on 16 vCPUs (AMD EPYC), summing to 6.7 min.", "Our DFT code, r²SCAN+U single point with band energies, 3 runs (20 atoms, 200 k-points, spin-polarised): from 24 s (bands at 71 k-points) to 26 s (bands at 70 k-points) on 16 vCPUs (AMD EPYC), summing to 74 s.", "Together these used 2.1 vCPU-hours."]}}